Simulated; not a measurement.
{"formula": "Ba2Mg6AgGa", "space_group": "R-3m", "property": "optical response and colour of a metal", "method": {"name": "r²SCAN", "program": "dft", "known_error": "In our tests on 21 metals, its reflectance near 633 nm missed the measured one by 4 percentage points in the median, but by 19 to 28 in copper, TiN and AuAl₂, and in an earlier test by 38 in VN."}, "notes": ["The spectrum is that of independent particles, without local fields or spin–orbit coupling. The free electrons' damping isn't calculated, but taken as 0.1 eV. The transitions between bands are smeared by 0.1 eV, and their lifetimes, which would smooth peaks and dips, are left out.", "A reflectance is a flat surface's at normal incidence, and the colour is that of its mirror reflection in daylight. They and ε are means over polarisations. The film is free-standing and has that mean ε, and the sunlight is AM1.5G. The sphere is far smaller than the wavelength, and a value for a range is a mean over photon energy.", "The lowest plasmon is taken as the first energy at which ε₁ rises through zero with an ε₂ under 2, or under 5 if that zero is sharp. The strongest peak of energy loss can lie far higher. Over 8 eV ε₁ often grazes zero, so the plasmon can be many eV wide, and another zero could have counted. Its energy hasn't been tested against measurement."], "structure": {"cell": {"a": 7.288, "c": 18.984}, "sites": [["Ba", "6c", 0, 0, 0.2122], ["Mg", "18h", 0.1402, 0.8598, 0.6126], ["Ag", "3a", 0, 0, 0], ["Ga", "3b", 0, 0, 0.5]], "relaxed_in": "r²SCAN", "starting_structure": "a calculated one from the Alexandria database"}, "values": {"unscreened_plasma_energy_of_free_electrons_eV": 2.73, "least_unscreened_plasma_energy_over_polarisations_eV": 2.16, "polarisation_of_plasmon_and_onset": "across c", "lowest_plasmon_eV": 9.26, "interband_onset_eV": null, "reflectance_percent": {"450 nm": 64, "550 nm": 66, "633 nm": 63, "650 nm": 63}, "permittivity_at_633_nm": {"ε1": -8.1, "ε2": 23}, "interband_ε2": {"0.5 eV": 41, "0.75 eV": 39, "1 eV": 41, "1.25 eV": 35, "1.5 eV": 30, "2 eV": 22, "3 eV": 7.8, "5 eV": 2.2}, "plasmonic_quality_−ε1/ε2_at_633_nm": 0.36, "colour_CIELAB": {"L*": 84, "a*": -1, "b*": 1, "C*": 1}, "sunlight_absorbed_by_an_opaque_piece_percent": 37, "daylight_through_a_10_nm_film_percent": 23, "width_of_hyperbolic_range_eV": 0.0, "absorption_of_a_small_sphere_in_water_um2_per_um3": {"400 to 700 nm": 18, "700 to 1350 nm": 4.6}, "mean_interband_ε2_from_800_to_2500_nm": 37}, "ground_state": {"method": "r²SCAN", "program": "dft", "energy_above_hull_meV_per_atom": 68, "magnetic_order": "none"}, "notes_on_the_results": {"notes": ["The free electrons' plasma energy is 2.73 eV (3.0 across c and 2.2 along c). The plasmon is given for light polarised across c, where the crystal conducts best. That polarisation's ε₁ first rises through zero at 0.59 eV, but with an ε₂ of 43 that is too damped to count as a plasmon. The lowest zero that is sharp, or has little loss, is the plasmon at 9.26 eV.", "For light polarised across c, the ε₂ of the transitions between bands is already over 1 at 0.3 eV, the lowest energy that is looked at, so no onset is given. A clear window, in which it stays under 1 just above the plasmon, is looked for only where the plasmon lies under 5 eV.", "At 633 nm, depending on the polarisation, it reflects 61% across c and 68% along c, a contrast of 7 points.", "The absorption of a small sphere of it in water has no strong, clear peak between 0.5 and 5 eV, but rises to 242 μm² per μm³ by 5 eV. The sphere's plasmon needs ε₁ near −3.5 and a small ε₂.", "From 1.01 eV to 1.39 eV, ε₁ is negative for one polarisation and positive for another, and that is the widest of several such stretches. But to count as hyperbolic it has to be larger in size than ε₂ in both, and no such range is 0.05 eV wide. Within that stretch it comes nearest at 1.22 eV, where ε is −2.3 + 33i across c and 3.2 + 42i along c."]}, "run_times": {"this_property": ["r²SCAN single point with independent-particle optics (10 atoms, 6×6×6 k-mesh, 147 bands, k·p interpolation between the k-points): 2.3 min on 4 vCPUs (Intel Xeon)."]}}